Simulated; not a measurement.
{"formula": "AcMnOsGe2", "space_group": "I-4m2", "property": "relaxed structure and formation energy", "method": {"name": "r²SCAN", "program": "dft", "known_error": "On magnetic metals in our tests, it missed measured formation enthalpies by 0.08 eV per atom and volumes by 2% on average."}, "notes": ["A learned potential took the relaxation's first steps, and DFT finished it. No distortion of lower symmetry was looked for, except any that an order of spins or orbitals brings, so the crystal may be unstable against one.", "The values with spin–orbit coupling rest on a further run, with no atom moved and the spins started along c. All the others leave it out.", "The hull is built from a list of measured and predicted phases of these elements, in the same method. Most of those were relaxed by a learned potential and then loosely by DFT, which in a few left the potential's cell as it was.", "In our tests the cohesive energies of 22 transition metals missed by 0.4 eV per atom on average, and a compound carries its elements' errors in proportion.", "The states at the Fermi level are averaged over about 0.1 eV.", "Our list of phases has no other structure of this formula, so none was compared.", "Actinium has no stable isotope, so this crystal is radioactive.", "r²SCAN can give a metal moments that are too large, or that the real one lacks, and can choose the wrong order."], "values": {"formation_energy_eV_per_atom": -0.5, "energy_above_hull_meV_per_atom": 27, "cohesive_energy_eV_per_atom": 5.03, "band_gap_eV": 0.0, "states_at_fermi_level_per_eV_per_atom": 0.34, "unenhanced_sommerfeld_coefficient_mJ_per_K2_per_mol_of_atoms": 0.8, "density_g_per_cm3": 10.26, "volume_Å3_per_atom": 19.98, "magnetic_order": "ferromagnetic", "kind_of_order_is_decided_in_this_method": true, "net_moment_μB_per_formula_unit": 2.78, "formation_energy_with_spin_orbit_eV_per_atom": -0.5, "band_gap_with_spin_orbit_eV": 0.0, "states_at_fermi_level_with_spin_orbit_per_eV_per_atom": 0.35, "dimensions_of_bonding": 3, "is_polar": false, "nearest_neighbours_Å": {"Mn–Ge": 2.49, "Os–Ge": 2.49, "Ac–Ge": 3.32}, "neighbours": {"Ac": "8 Ge at 3.32 Å, 4 Mn at 3.53 Å, 4 Os at 3.53 Å and 4 Ac at 4.19 Å", "Mn": "4 Ge at 2.49 Å, 4 Os at 2.96 Å and 4 Ac at 3.53 Å", "Os": "4 Ge at 2.49 Å, 4 Mn at 2.96 Å and 4 Ac at 3.53 Å", "Ge": "2 Mn at 2.49 Å, 2 Os at 2.49 Å, 1 Ge at 3.00 Å and 4 Ac at 3.32 Å"}, "lowest_mixture_of_other_formulas": [{"formula": "AcMn2Ge2", "space_group": "I4/mmm", "share_of_atoms": 0.5, "formation_energy_eV_per_atom": -0.612, "structure_is_by_analogy": true}, {"formula": "Ac3Ge5", "space_group": "Fdd2", "share_of_atoms": 0.2, "formation_energy_eV_per_atom": -0.778, "structure_is_by_analogy": true}, {"formula": "Os", "share_of_atoms": 0.175}, {"formula": "AcOsGe3", "space_group": "I4mm", "share_of_atoms": 0.125, "formation_energy_eV_per_atom": -0.52, "structure_is_by_analogy": true}], "energy_above_that_mixture_meV_per_atom": 27}, "structure": {"cell": {"a": 4.189, "c": 11.387}, "sites": [["Ac", "2a", 0, 0, 0], ["Mn", "2c", 0, 0.5, 0.25], ["Os", "2d", 0, 0.5, 0.75], ["Ge", "4e", 0, 0, 0.3684]], "relaxed_in": "r²SCAN", "before_relaxation": {"source": "a calculated one from the Alexandria database", "space_group": "I-4m2", "cell": {"a": 4.209, "c": 11.205}, "sites": [["Ac", "2a", 0, 0, 0], ["Mn", "2c", 0, 0.5, 0.25], ["Os", "2d", 0, 0.5, 0.75], ["Ge", "4e", 0, 0, 0.3695]]}}, "notes_on_the_results": {"notes": ["The formation energy is relative to fcc Ac, antiferromagnetic δ-Mn (lower in r²SCAN than its usual form), hcp Os and diamond Ge."]}, "run_times": {"relaxation_and_ground_state": ["The learned potential PET-OMat, first guess at the structure, which DFT may not use (5 atoms): 8 s on 4 vCPUs (AMD EPYC).", "r²SCAN single point, 9 runs (spin-polarised): from 21 s (5 atoms, 100 k-points) to 2.0 min (5 atoms, 1,152 k-points) on 4 vCPUs (Intel Xeon), summing to 10 min.", "r²SCAN single point, 3 runs (spin-polarised): from 32 s (10 atoms, 288 k-points, light settings) to 5.4 min (20 atoms, 288 k-points) on 16 vCPUs (Intel Xeon), summing to 6.7 min.", "r²SCAN relaxation (5 atoms, 400 k-points, spin-polarised, 7 steps): 4.1 min on 4 vCPUs (Intel Xeon).", "r²SCAN relaxation (20 atoms, 98 k-points, spin-polarised, 4 steps): 4.1 min on 16 vCPUs (Intel Xeon).", "r²SCAN single point with band energies (5 atoms, 1,152 k-points, bands at 187 k-points, spin-polarised): 62 s on 16 vCPUs (Intel Xeon).", "r²SCAN single point with density of states (5 atoms, 243 k-points, 1,944-point k-mesh for the density of states, spin-polarised): 64 s on 4 vCPUs (Intel Xeon).", "r²SCAN+SOC single point with density of states (5 atoms, 243 k-points, 1,944-point k-mesh for the density of states): 91 s on 16 vCPUs (Intel Xeon).", "Together these used 4.6 vCPU-hours."]}}